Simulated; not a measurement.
{"formula": "TiMo2GaC2", "space_group": "P6_3/mmc", "property": "relaxed structure and formation energy", "method": {"name": "r²SCAN", "program": "dft", "known_error": "On alloys and other crystals with few anions or none in our tests, it missed measured formation enthalpies by 0.05 eV per atom and volumes by 1.5% on average. Its competing phases and elements may have used any of our builds. Put on one zero, their energies agreed within 0.13 meV per atom in nine of ten, but about one magnetic run in fifty ended in another state."}, "notes": ["A learned potential took the relaxation's first steps, and DFT finished it. No distortion of lower symmetry was looked for, except any that an order of spins or orbitals brings, so the crystal may be unstable against one.", "The hull is built from a list of measured and predicted phases of these elements, in the same method. Most of those were relaxed by a learned potential and then loosely by DFT, which in a few left the potential's cell as it was.", "In our tests the cohesive energies of 22 transition metals missed by 0.4 eV per atom on average, and a compound carries its elements' errors in proportion.", "The states at the Fermi level are averaged over about 0.1 eV.", "The formation energy is relative to ω-Ti (lower in r²SCAN than its usual form), bcc Mo, α-Ga and graphite.", "Our list of phases has no other structure of this formula, so none was compared."], "values": {"formation_energy_eV_per_atom": -0.494, "energy_above_hull_meV_per_atom": 0, "cohesive_energy_eV_per_atom": 6.16, "band_gap_eV": 0.0, "states_at_fermi_level_per_eV_per_atom": 0.43, "unenhanced_sommerfeld_coefficient_mJ_per_K2_per_mol_of_atoms": 1.02, "density_g_per_cm3": 7.68, "volume_Å3_per_atom": 12.03, "magnetic_order": "none", "dimensions_of_bonding": 3, "is_polar": false, "nearest_neighbours_Å": {"Mo–C": 2.12, "Ti–C": 2.15, "Mo–Ga": 2.75}, "neighbours": {"Ti": "6 C at 2.15 Å, 6 Ti at 3.00 Å and 6 Mo at 3.04 Å [TiC₆ octahedron]", "Mo": "3 C at 2.12 Å, 3 Ga at 2.75 Å, 6 Mo at 3.00 Å and 3 Ti at 3.04 Å", "Ga": "6 Mo at 2.75 Å and 6 Ga at 3.00 Å [anticuboctahedron]", "C": "3 Mo at 2.12 Å and 3 Ti at 2.15 Å [CMo₃Ti₃ octahedron]"}, "lowest_mixture_of_other_formulas": [{"formula": "TiMoC2", "space_group": "P6_3/mmc", "share_of_atoms": 0.667, "formation_energy_eV_per_atom": -0.629, "structure_is_from": "our own calculations"}, {"formula": "MoGa2", "space_group": "Cmcm", "share_of_atoms": 0.2, "formation_energy_eV_per_atom": -0.184, "structure_is_from": "Alexandria"}, {"formula": "Mo3Ga", "space_group": "Pm-3n", "share_of_atoms": 0.133, "formation_energy_eV_per_atom": -0.187, "structure_is_from": "the Materials Project"}], "energy_above_that_mixture_meV_per_atom": -14}, "structure": {"cell": {"a": 2.996, "c": 18.567}, "sites": [["Ti", "2a", 0, 0, 0], ["Mo", "4f", "1/3", "2/3", 0.1346], ["Ga", "2b", 0, 0, 0.25], ["C", "4f", "1/3", "2/3", 0.5689]], "relaxed_in": "r²SCAN", "before_relaxation": {"source": "a guess, made by putting other elements into another crystal's structure, and relaxing or resizing it with learned potentials", "space_group": "P6_3/mmc", "cell": {"a": 3.005, "c": 18.687}, "sites": [["Ti", "2a", 0, 0, 0], ["Mo", "4f", "1/3", "2/3", 0.1346], ["Ga", "2b", 0, 0, 0.25], ["C", "4f", "1/3", "2/3", 0.5694]]}}, "notes_on_the_results": {"notes": ["Through its 6 C, Ti shares edges with 6 Ti and 6 Mo, and corners with 6 Mo. Through its 3 C, Mo shares edges with 3 Ti, and corners with 3 Ti and 6 Mo (Mo–C–Mo 90°). That count leaves out Ga.", "The relaxed crystal is itself among the listed phases, one built by analogy with a form of TiMo₂AlC₂.", "No lower state came from starting with parallel or opposed spins."]}, "run_times": {"relaxation_and_ground_state": ["The learned potential PET-MAD, first guess at the structure, which DFT may not use (12 atoms): 10 s on 4 vCPUs (Intel Xeon).", "r²SCAN single point, 9 runs (12 atoms): from 11 s (288 k-points, light settings) to 25 s (288 k-points, spin-polarised, light settings) on 4 vCPUs (AMD EPYC), summing to 2.6 min.", "r²SCAN single point, 2 runs (24 atoms, 144 k-points, spin-polarised, light settings): 18 to 21 s each on 16 vCPUs (AMD EPYC).", "r²SCAN relaxation (12 atoms, 288 k-points, 6 steps): 26 s on 4 vCPUs (AMD EPYC).", "r²SCAN single point with band energies (12 atoms, 507 k-points, bands at 162 k-points): 8 s on 16 vCPUs (AMD EPYC).", "Together these used 26 vCPU-minutes."]}}